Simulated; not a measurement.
{"title": "CH₃* + H* → CH₂* + H₂(g), at an atom of a step's edge and the lower terrace's nearest (C–CH₃ and Si–H) on otherwise H-covered 4H-SiC(0001) with bilayer steps", "sort": "elimination from an adsorbed fragment", "process": "epitaxy on 4H-SiC from the vapour, or its doping, pretreatment or contamination", "equation": "CH₃* + H* → CH₂* + H₂(g)", "surface": "H-covered 4H-SiC(0001) with bilayer steps: the face that ends in Si, with a strip of the top bilayer, four zigzag chains wide, that runs along ⟨11-20⟩ and repeats every eight. The slab is two atomic layers thinner between the strips. The site is at the edge that ends in atoms with one dangling bond each. At the other edge, a top atom of Si is bonded to the lower terrace, and one of C bears two H. The terraces are far narrower than an off-axis wafer's, and only one of the polytype's two sorts of bilayer is on top. Each dangling bond bears H, except at the reacting site. The site is an atom of a step's edge and the lower terrace's nearest (C and Si), of which the first bears CH₃ and the second H. In the equation, * marks a group on the surface.", "series": [{"series": "elimination from an adsorbed fragment, as the site changes (reaction: CH₃* + H* → CH₂* + H₂(g); crystal: 4H-SiC; face: (0001) with bilayer steps; cover of the other sites: H)", "what_changes": "the site", "here": "at an atom of a step's edge and the lower terrace's nearest (C–CH₃ and Si–H)"}, {"series": "elimination from an adsorbed fragment, as the reaction changes (crystal: 4H-SiC; face: (0001) with bilayer steps; cover of the other sites: H; site: an atom of a step's edge and the lower terrace's nearest)", "what_changes": "the reaction", "here": "CH₃* + H* → CH₂* + H₂(g), at an atom of a step's edge and the lower terrace's nearest (C–CH₃ and Si–H)"}, {"series": "elimination from an adsorbed fragment, as the face changes (reaction: CH₃* + H* → CH₂* + H₂(g); crystal: 4H-SiC; cover of the other sites: H; site: an atom of a step's edge and the lower terrace's nearest)", "what_changes": "the face", "here": "(0001) with bilayer steps, at an atom of a step's edge and the lower terrace's nearest (C–CH₃ and Si–H)"}], "method": {"slab": "The slab has 6 atomic layers, and was built at the bulk's r²SCAN+rVV10 lattice constants. Its lowest two layers are held, as is the underside's ending of H. The top's reconstruction and cover were chosen, and weren't tested against others. For this record DFT relaxed all but the 96 held atoms of the slab's 227 (Si₈₀C₈₁H₆₆), in a periodic cell of 12.30 by 21.30 Å at 90° (2.62 nm²) that is 22.5 Å high.", "dft": "Plane-wave PAW DFT in our DFT code, with a cutoff of 510 eV (around which the plane waves fade out), the single k-point (0.25, 0.25), Gaussian smearing of 0.02 eV and a dipole correction. Each gas is one molecule in a box, at the same cutoff. Structures were converged on r²SCAN+rVV10's own forces, to 0.03 eV/Å unless a doubt says otherwise, by our optimiser, in which a learned potential only chooses the next point. Each energy is then a single point with a search for lower electronic states, magnetic ones included. The values in HSE06-D3(BJ), rev-vdW-DF2, RPBE and ωB97M-V are such single points on r²SCAN+rVV10's structures, and not those methods' own minima or saddles. RPBE has no dispersion term, so can put a state that dispersion binds, as it does a large adsorbed molecule, far too high.", "search": "Paths were searched with the potential PET-MAD (PET-MAD-S 1.6, learned from r²SCAN without spin), with D3(BJ) added. From 6 choices of reacting atoms it relaxed 95 poses with the bonds half made, tried to climb from 2 of them to saddles, and drove the bonds from 10 other starts, and found 11 paths, repeats included. The choices were of these sorts: the group's H leaves with the other site's H; the group's H leaves with the other site's H, and its C atom bonds to that site. 2 of the lowest paths were then tried in DFT. The record gives one that runs downhill from the gas if there is one, and otherwise the lowest, preferring those without side reactions. Each saddle has a negative curvature in DFT, and was followed down on both sides. A lower path, or another reaction altogether, may exist.", "zero_point_terms": "They are harmonic, from the vibrations of 10 atoms at and around the reacting bonds, with all the others held. Each is for r²SCAN+rVV10's own states, and needn't suit a method whose value is between others."}, "known_errors": ["This sort of step hasn't been checked against measurements. Where 17 of our saddles' energies from the gas were set against experiments, mostly for small molecules on silicon and metals, r²SCAN+rVV10 was off by 0.38 eV on average (70% of their mean size), and too low in 16. On the same structures the error was 0.30 eV (55%) in rev-vdW-DF2, 0.28 eV (51%) in RPBE.", "In 94 random steps of this kind, a second search with two to four times the tries found a path more than 0.1 eV lower, or one with no barrier, in 6, where barriers averaged 1.0 eV. Six slower ones hadn't ended, and neither search can find a mechanism that wasn't among its routes.", "On our structures, mostly of non-metals, VASP's single points repeated 133 of r²SCAN+rVV10's barriers to 0.008 eV on average (1% of their mean size), and 159 reaction energies to 0.012 eV (1%). A finer k-mesh moved such values by under 0.01 eV on average (under 1%), and by 0.17 eV at most.", "Energies are electronic ones, extrapolated to no smearing, with no zero-point, thermal or entropy terms and no spin–orbit coupling. They hold for this slab and coverage, and the slab's size wasn't varied for this case."], "reacting_bonds": {"site_and_mechanism": "the group's H leaves with the other site's H", "bonds_to_form": ["H226–H223"], "bonds_to_break": ["C224–H226", "Si50–H223"]}, "outcome": "One saddle was found on the path.", "values": [{"quantity": "barrier", "definition": "The energy of the saddle less that of the surface before the step.", "eV": {"r²SCAN+rVV10": 3.44, "HSE06-D3(BJ)": 3.49, "rev-vdW-DF2": 3.27, "RPBE": 3.34, "ωB97M-V": 3.72}, "agreement": "The slab's 4 methods with dispersion span 0.45 eV, or 13% of r²SCAN+rVV10's value.", "zero_point_term_to_add_eV": {"r²SCAN+rVV10": -0.19}}, {"quantity": "reverse barrier", "definition": "The energy of the saddle less that of the path's end.", "eV": {"r²SCAN+rVV10": 1.43, "HSE06-D3(BJ)": 1.41, "rev-vdW-DF2": 1.5, "RPBE": 1.69, "ωB97M-V": 1.66}, "agreement": "The slab's 4 methods with dispersion span 0.25 eV, or 17% of r²SCAN+rVV10's value.", "zero_point_term_to_add_eV": {"r²SCAN+rVV10": 0.05}}, {"quantity": "reaction energy", "definition": "The energy of the products apart less that of the surface before the step. It's negative where the step releases energy. The surface after was relaxed from this path's end, and may not be in its lowest form.", "eV": {"r²SCAN+rVV10": 2.05, "HSE06-D3(BJ)": 2.15, "rev-vdW-DF2": 1.82, "RPBE": 1.63, "ωB97M-V": 2.12}, "agreement": "The slab's 4 methods with dispersion agree on the sign, and span 0.33 eV, or 16% of r²SCAN+rVV10's value. RPBE, without dispersion, has the same sign as r²SCAN+rVV10.", "zero_point_term_to_add_eV": {"r²SCAN+rVV10": -0.29}}, {"quantity": "reaction energy before anything leaves", "definition": "The energy of the path's end less that of the surface before the step.", "eV": {"r²SCAN+rVV10": 2.01, "HSE06-D3(BJ)": 2.08, "rev-vdW-DF2": 1.77, "RPBE": 1.65, "ωB97M-V": 2.06}, "agreement": "The slab's 4 methods with dispersion agree on the sign, and span 0.31 eV, or 15% of r²SCAN+rVV10's value. RPBE, without dispersion, has the same sign as r²SCAN+rVV10.", "zero_point_term_to_add_eV": {"r²SCAN+rVV10": -0.24}}, {"quantity": "desorption energy of what leaves", "definition": "The energy of the products apart less that of the path's end. It includes the surface's relaxation afterwards, and no barrier to it was searched for.", "eV": {"r²SCAN+rVV10": 0.04, "HSE06-D3(BJ)": 0.07, "rev-vdW-DF2": 0.05, "RPBE": -0.02, "ωB97M-V": 0.06}, "agreement": "The slab's 4 methods with dispersion agree on the sign, and span 0.03 eV.", "zero_point_term_to_add_eV": {"r²SCAN+rVV10": -0.05}}], "rate_constants": {"about": "log₁₀ of rates in s⁻¹ over one saddle at one site, by harmonic transition-state theory. Each takes its method's energies, and r²SCAN+rVV10's quantum vibrations of the atoms that the zero-point terms cover, with those under 50 cm⁻¹ raised to that. The spread is that of the methods with dispersion. It isn't the whole error, since tunnelling, other paths, anharmonic motion and the other atoms' entropy are left out. None is given where a barrier is too low for the theory, or from a molecule that the method binds by under 3kT. They haven't been checked against measurements, and aren't rates of growth or etching.", "tables": [{"of": "From the surface before the step over the saddle.", "rates": [{"celsius": 1100, "log10_per_second": {"r²SCAN+rVV10": 1.0, "HSE06-D3(BJ)": 0.8, "rev-vdW-DF2": 1.6, "RPBE": 1.3, "ωB97M-V": 0.0}, "spread_in_decades": 1.6}, {"celsius": 1350, "log10_per_second": {"r²SCAN+rVV10": 2.9, "HSE06-D3(BJ)": 2.7, "rev-vdW-DF2": 3.4, "RPBE": 3.2, "ωB97M-V": 2.0}, "spread_in_decades": 1.4}, {"celsius": 1600, "log10_per_second": {"r²SCAN+rVV10": 4.3, "HSE06-D3(BJ)": 4.1, "rev-vdW-DF2": 4.7, "RPBE": 4.5, "ωB97M-V": 3.5}, "spread_in_decades": 1.2}]}]}, "states": {"about": "All of these are r²SCAN+rVV10's, unless a key names another method. An atom's number is its place in the cell, and a bonded neighbour is any atom within about 1.3 times the sum of the covalent radii, which at a saddle can be a mere contact. Energies count from the surface before the step, with any arriving gas far away. An imaginary wavenumber is from DFT's curvature along a direction that the optimiser's model gave, so its size is a lower limit. Stiff vibrations are the harmonic ones above 1300 cm⁻¹, of the atoms around the reacting bonds alone. Bader's charges are left out where their basins were doubtful, and on a slab with covalent bonds between like atoms, where their signs can mislead. Löwdin's are on another scale, and are too positive by the electrons that their orbitals miss, as their mean shows. A slab's gap and edges are those of the whole thin slab at its k-points, surface states and underside included, so they aren't the material's own. Those points omit Γ, so they can overstate even the slab's gap, and serve only to compare states. Where a molecule has no bound empty level, its LUMO is a state of its box. The dipole is the whole cell's, and is positive where its positive end is on top.", "in_order": [{"state": "the surface before the step", "is": "a minimum", "energy_eV": 0.0, "lengths_Å": {"H226–H223": 3.6, "C224–H226": 1.09, "Si50–H223": 1.48}, "stiff_vibrations_per_cm": [1404, 1486, 1500, 2234, 3020, 3092, 3123], "bonded_neighbours_Å": {"Si50": "H223 1.48, C85 1.87, C86 1.88, C82 1.88", "H223": "Si50 1.48", "C224": "H227 1.09, H225 1.09, H226 1.09, C30 1.56", "H226": "C224 1.09"}, "loewdin_charges_e": {"Si50": 0.98, "H223": -0.13, "C224": -0.44, "H226": 0.2, "mean of all atoms": 0.04}, "gap_eV": {"r²SCAN+rVV10": 3.36, "HSE06-D3(BJ)": 3.98}, "band_edges_from_the_vacuum_eV": {"r²SCAN+rVV10": {"highest_filled": -5.92, "lowest_empty": -2.56}, "HSE06-D3(BJ)": {"highest_filled": -6.31, "lowest_empty": -2.32}}, "dipole_e_Å": -2.35}, {"state": "the path's start", "is": "a minimum", "energy_eV": 0.0, "lengths_Å": {"H226–H223": 1.79, "C224–H226": 1.09, "Si50–H223": 1.48}}, {"state": "the saddle", "is": "a saddle", "energy_eV": 3.44, "lengths_Å": {"H226–H223": 0.91, "C224–H226": 1.7, "Si50–H223": 1.84}, "angles_deg": {"C224–H226–H223": 172, "Si50–H223–H226": 67}, "imaginary_wavenumber_per_cm": 1124, "stiff_vibrations_per_cm": [1458, 1655, 2227, 2950, 3096], "bonded_neighbours_Å": {"Si50": "H226 1.70, H223 1.84, C86 1.86, C82 1.87, C85 1.92", "H223": "H226 0.91, Si50 1.84", "C224": "H225 1.09, H227 1.10, C30 1.55", "H226": "H223 0.91, Si50 1.70"}, "loewdin_charges_e": {"Si50": 1.12, "H223": -0.04, "C224": -0.56, "H226": 0.15, "mean of all atoms": 0.04}, "gap_eV": {"r²SCAN+rVV10": 2.85, "HSE06-D3(BJ)": 3.4}, "dipole_e_Å": -2.41}, {"state": "the path's end", "is": "a minimum", "energy_eV": 2.01, "lengths_Å": {"H226–H223": 0.74, "C224–H226": 3.21, "Si50–H223": 4.02}, "stiff_vibrations_per_cm": [1449, 3059, 3117, 4396], "bonded_neighbours_Å": {"Si50": "C82 1.85, C86 1.90, C85 2.00, C224 2.11", "H223": "H226 0.74", "C224": "H225 1.09, H227 1.09, C30 1.64, Si50 2.11", "H226": "H223 0.74"}, "loewdin_charges_e": {"Si50": 1.03, "H223": 0.03, "C224": -0.5, "H226": 0.04, "mean of all atoms": 0.04}, "gap_eV": {"r²SCAN+rVV10": 3.25, "HSE06-D3(BJ)": 3.89}, "dipole_e_Å": -2.34, "other_bonds_since_the_reactants": "Si50–C224 formed"}, {"state": "the surface after the step", "is": "a minimum", "stiff_vibrations_per_cm": [1448, 3048, 3117], "bonded_neighbours_Å": {"Si50": "C82 1.85, C86 1.90, C85 2.00, C224 2.10", "C224": "H225 1.09, H227 1.09, C30 1.64, Si50 2.10"}, "loewdin_charges_e": {"Si50": 1.03, "C224": -0.5, "mean of all atoms": 0.04}, "gap_eV": {"r²SCAN+rVV10": 3.24, "HSE06-D3(BJ)": 3.88}, "band_edges_from_the_vacuum_eV": {"r²SCAN+rVV10": {"highest_filled": -5.92, "lowest_empty": -2.68}, "HSE06-D3(BJ)": {"highest_filled": -6.3, "lowest_empty": -2.42}}, "dipole_e_Å": -2.34, "other_bonds_since_the_reactants": "Si50–C224 formed"}, {"state": "the leaving gas", "is": "a molecule of H₂", "lengths_Å": {"H226–H223": 0.74}, "stiff_vibrations_per_cm": [4430], "bonded_neighbours_Å": {"H223": "H226 0.74", "H226": "H223 0.74"}, "loewdin_charges_e": {"H223": 0.04, "H226": 0.04, "mean of all atoms": 0.04}, "homo_lumo_gap_eV": {"r²SCAN+rVV10": 10.91, "HSE06-D3(BJ)": 11.49}}]}, "structures": {"about": "Positions in Å of the reacting groups and the atoms that hold them, with the vacuum along +z. The slab is periodic in its plane, so two bonded atoms may be printed a cell apart. The minima and saddles are r²SCAN+rVV10's.", "the path's start": "C30 4.62 9.65 12.21; Si50 3.06 12.45 10.19; C82 3.08 10.65 9.62; C85 1.53 13.33 9.58; C86 4.61 13.32 9.59; H223 2.98 12.56 11.66; C224 4.66 10.90 13.15; H225 5.62 11.40 13.15; H226 3.91 11.65 12.90; H227 4.47 10.59 14.18", "the saddle": "C30 4.52 9.74 12.08; Si50 3.16 12.38 10.24; C82 3.06 10.63 9.60; C85 1.58 13.29 9.62; C86 4.64 13.32 9.62; H223 2.87 13.37 11.76; C224 4.20 11.22 12.41; H225 5.06 11.80 12.73; H226 3.30 12.58 11.92; H227 3.44 11.30 13.21", "the path's end": "C30 4.42 9.91 12.01; Si50 3.22 12.26 10.33; C82 3.05 10.59 9.55; C85 1.61 13.27 9.70; C86 4.64 13.30 9.62; H223 2.48 14.13 13.81; C224 3.92 11.46 12.15; H225 4.71 12.11 12.51; H226 2.95 13.72 14.21; H227 3.13 11.53 12.91"}, "run_times": ["relaxations with the learned potential PET-MAD and D3(BJ) (227 atoms): 78 s on 8 vCPUs (AMD EPYC).", "search for the step's paths with the learned potential PET-MAD and D3(BJ) (227 atoms): 1,581 s on 16 vCPUs (Intel Xeon).", "r²SCAN+rVV10 relaxation in our DFT code, with the learned potential PET-MAD choosing the steps, 2 runs (225 to 227 atoms): 91 to 539 s each on 16 vCPUs (AMD EPYC, Intel Xeon).", "r²SCAN+rVV10 single point in our DFT code, with a search for lower electronic states, 6 runs (225 to 227 atoms): 134 to 745 s each on 16 vCPUs (AMD EPYC, Intel Xeon).", "r²SCAN+rVV10 search for saddles and their ends in our DFT code, with the learned potential PET-MAD choosing the steps (227 atoms): 1,991 s on 16 vCPUs (AMD EPYC).", "r²SCAN+rVV10 relaxation of a molecule in our DFT code, with the learned potential PET-MAD choosing the steps (2 atoms): 79 s on 8 vCPUs (Intel Xeon).", "r²SCAN+rVV10 single point of a molecule in our DFT code, with a search for lower electronic states (2 atoms): 145 s on 8 vCPUs (Intel Xeon).", "rev-vdW-DF2 single point of a molecule in our DFT code, with a search for lower electronic states (2 atoms): 33 s on 8 vCPUs (Intel Xeon).", "RPBE single point of a molecule in our DFT code, with a search for lower electronic states (2 atoms): 21 s on 8 vCPUs (Intel Xeon).", "HSE06-D3(BJ) single point of a molecule in our DFT code, with a search for lower electronic states (2 atoms): 37 s on 8 vCPUs (Intel Xeon).", "ωB97M-V single point of a molecule in our DFT code, with a search for lower electronic states (2 atoms): 99 s on 8 vCPUs (Intel Xeon).", "rev-vdW-DF2 single point in our DFT code, with a search for lower electronic states (227 atoms): 183 s on 16 vCPUs (AMD EPYC).", "RPBE single point in our DFT code, with a search for lower electronic states (227 atoms): 70 s on 16 vCPUs (AMD EPYC).", "HSE06-D3(BJ) single point in our DFT code, with a search for lower electronic states (227 atoms): 729 s on 16 vCPUs (AMD EPYC).", "a run of our DFT code that needed more memory, 2 runs (225 to 227 atoms): 1,129 to 1,456 s each on 16 vCPUs (AMD EPYC).", "ωB97M-V single point in our DFT code, with a search for lower electronic states (227 atoms): 3,539 s on 32 vCPUs (AMD EPYC 9755).", "rev-vdW-DF2 single points on 3 structures in our DFT code, with a search for lower electronic states (227 atoms): 405 s on 16 vCPUs (Intel Xeon).", "RPBE single points on 3 structures in our DFT code, with a search for lower electronic states (227 atoms): 191 s on 16 vCPUs (AMD EPYC).", "HSE06-D3(BJ) single points on 3 structures in our DFT code, with a search for lower electronic states (227 atoms): 6,895 s on 16 vCPUs (Intel Xeon).", "ωB97M-V single points on 3 structures in our DFT code, with a search for lower electronic states (227 atoms): 6,186 s on 32 vCPUs (Intel Xeon).", "r²SCAN+rVV10 force constants by finite differences in our DFT code, 4 runs (225 to 227 atoms): 782 to 2,915 s each on 16 vCPUs (AMD EPYC, Intel Xeon).", "r²SCAN+rVV10 force constants by finite differences in our DFT code (2 atoms): 171 s on 8 vCPUs (Intel Xeon)."]}